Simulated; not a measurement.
{"formula": "Ba8Pt2Ag3", "space_group": "C2/m", "property": "relaxed structure and formation energy", "method": {"name": "r²SCAN", "program": "our DFT code", "known_error": "On alloys and other crystals with few anions or none in our tests, it missed measured formation enthalpies by 0.05 eV per atom and volumes by 1.5% on average. Its competing phases and elements may have used any of our builds. Put on one zero, their energies agreed within 0.13 meV per atom in nine of ten, but about one magnetic run in fifty ended in another state."}, "notes": ["A learned potential took the relaxation's first steps, and DFT finished it. No distortion of lower symmetry was looked for, except any that an order of spins or orbitals brings, so the crystal may be unstable against one.", "The values with spin–orbit coupling rest on a further run, with no atom moved and the spins started along c. All the others leave it out. In our tests on six compounds, our DFT code and VASP differed by 0.01 eV per atom on average in the coupling's effect on the formation energy.", "The hull is built from a list of measured and predicted phases of these elements, in the same method. Most of those were relaxed by a learned potential and then loosely by DFT, which in a few left the potential's cell as it was.", "In our tests the cohesive energies of 22 transition metals missed by 0.4 eV per atom on average, and a compound carries its elements' errors in proportion.", "The states at the Fermi level are averaged over about 0.1 eV.", "A label such as Ba1 counts that element's sites, in the structure's order.", "The formation energy is relative to bcc Ba, fcc Pt and fcc Ag.", "Our list of phases has no other structure of this formula, so none was compared."], "caution": "Some of these results are doubtful; see the notes after them.", "structure": {"cell": {"a": 16.463, "b": 9.378, "c": 8.043, "beta": 109}, "sites": [["Ba", "4i", 0.1299, 0, 0.7402], ["Ba", "4i", 0.3677, 0, 0.2715], ["Ba", "8j", 0.1372, 0.2436, 0.2715], ["Pt", "4i", 0.2518, 0, 0.5071], ["Ag", "2a", 0, 0, 0], ["Ag", "4h", 0, 0.2492, 0.5]], "relaxed_in": "r²SCAN", "before_relaxation": {"source": "a calculated one from the Alexandria database", "space_group": "C2/m", "cell": {"a": 16.654, "b": 9.471, "c": 8.039, "beta": 109}, "sites": [["Ba", "4i", 0.129, 0, 0.7394], ["Ba", "4i", 0.3679, 0, 0.2701], ["Ba", "8j", 0.1378, 0.2433, 0.2704], ["Pt", "4i", 0.2518, 0, 0.5074], ["Ag", "2a", 0, 0, 0], ["Ag", "4h", 0, 0.2507, 0.5]]}}, "values": {"formation_energy_eV_per_atom": -0.404, "energy_above_hull_meV_per_atom": 64, "cohesive_energy_eV_per_atom": 3.19, "band_gap_eV": 0.0, "states_at_fermi_level_per_eV_per_atom": 0.68, "unenhanced_sommerfeld_coefficient_mJ_per_K2_per_mol_of_atoms": 1.59, "density_g_per_cm3": 5.13, "volume_Å3_per_atom": 45.16, "magnetic_order": "ferromagnetic", "kind_of_order_is_decided_in_this_method": false, "net_moment_μB_per_formula_unit": 0.73, "formation_energy_with_spin_orbit_eV_per_atom": -0.382, "band_gap_with_spin_orbit_eV": 0.0, "states_at_fermi_level_with_spin_orbit_per_eV_per_atom": 0.66, "dimensions_of_bonding": 3, "is_polar": false, "nearest_neighbours_Å": {"Ba–Pt": 3.1, "Ba–Ag": 3.32}, "neighbours": {"Ba1": "1 Pt at 3.16 Å and 3 Ag (2 at 3.33 and 1 at 3.44 Å)", "Ba2": "1 Pt at 3.10 Å and 2 Ag at 3.32 Å", "Ba3": "2 Pt at 3.17 and 3.19 Å and 2 Ag at 3.34 and 3.45 Å", "Pt": "6 Ba at 3.10 to 3.19 Å [octahedron, angles 85 to 98°]", "Ag1": "6 Ba (2 at 3.44 and 4 at 3.45 Å) [octahedron, angles 83 to 97°]", "Ag2": "6 Ba (2 at 3.32, 2 at 3.33 and 2 at 3.34 Å) [octahedron, angles 83 to 98°]"}, "lowest_mixture_of_other_formulas": [{"formula": "BaAg", "space_group": "Pnma", "share_of_atoms": 0.462, "formation_energy_eV_per_atom": -0.267, "structure_is_from": "the Materials Project"}, {"formula": "Ba3Pt", "space_group": "R-3", "share_of_atoms": 0.308, "formation_energy_eV_per_atom": -0.579, "structure_is_from": "our own calculations"}, {"formula": "Ba2Pt", "space_group": "R-3m", "share_of_atoms": 0.231, "formation_energy_eV_per_atom": -0.723, "structure_is_from": "Alexandria"}], "energy_above_that_mixture_meV_per_atom": 64}, "notes_on_the_results": {"notes": ["The magnetic order is undecided, since no order with opposed spins was tried. DFT often gives a metal weak moments that the real one lacks, so this one's may not be real."]}, "run_times": {"relaxation_and_ground_state": ["The learned potential PET-MAD, first guess at the structure, which DFT may not use (13 atoms): 14 s on 4 vCPUs (AMD EPYC).", "Our DFT code, r²SCAN single point, 2 runs (13 atoms): 31 s (60 k-points, light settings) and 69 s (24 k-points, spin-polarised) on 4 vCPUs (Intel Xeon).", "Our DFT code, r²SCAN single point, 2 runs (13 atoms, 60 k-points, spin-polarised, light settings): 15 to 28 s each on 16 vCPUs.", "Our DFT code, r²SCAN relaxation, 4 runs (13 atoms): from 33 s (162 k-points, 2 steps) to 61 s (162 k-points, spin-polarised, 3 steps) on 16 vCPUs, summing to 3.2 min.", "Our DFT code, r²SCAN single point with band energies (13 atoms, 162 k-points, bands at 112 k-points, spin-polarised): 77 s on 16 vCPUs (AMD EPYC).", "Our DFT code, r²SCAN single point with density of states (13 atoms, 36 k-points, 288-point k-mesh for the density of states, spin-polarised): 2.3 min on 16 vCPUs (Intel Xeon).", "Our DFT code, r²SCAN+SOC single point with density of states (13 atoms, 36 k-points, 288-point k-mesh for the density of states): 4.6 min on 16 vCPUs (Intel Xeon).", "Together these used 3.3 vCPU-hours."]}}